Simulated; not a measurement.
{"film": "amorphous InGaZnO₄", "defect": "one added H", "series": "Added H atoms in amorphous InGaZnO₄, from site to site", "method": "Plane-wave PAW DFT in our DFT code, at the one k-point (¼, ¼, ¼) and at the film's own fixed lattice. r²SCAN found the structures, with the middle of a smooth cutoff at 330 eV in the searches and then at 540 eV. HSE06, DD-PBE0 and HISS are single points at those structures, at 510 eV. DD-PBE0 has 1/ε∞ = 0.276 of exact exchange, by the film's calculated ε∞, and HISS is a double range-separated hybrid. An even number of electrons was relaxed without spin, and then tested for a lower magnetic state in r²SCAN, but in the hybrids only at saddles with a narrow gap. \"HSE06, relaxed\" is no single point, but has each structure converged again in HSE06. At each charge DFT relaxed starting structures about the site, and for a full shell that stayed there a learned potential proposed more. The lowest form at the site was taken, which needn't be the lowest in the cell. Where hops were searched, it then settled, step by step, into any lower minimum that it reaches with its electrons kept, either over less than 0.2 eV or, if that minimum is no hop away, by a way no higher than its lowest hop. Values are for the settled form unless they say otherwise. H was searched throughout one sphere, of radius 3.5 Å about an O, so its forms lie at different places. At +1 it's a hydroxyl. At −1 it was searched as H⁻ on metal, and separately as a hydroxyl beside two electrons that metals trap within 4.2 Å of the H, and a level takes the lower of those in each method unless it says otherwise. That second search mostly began by drawing two metals together as the O between them made way. It had no learned potential, hops or settling, so how fast its form arises is unknown, and charge 0 wasn't started from it. A hop moves an O or H by over 1.5 Å to another site, or changes what an H is bonded to. It keeps any trapped electrons at every minimum and saddle on its way, and in r²SCAN has a barrier back of at least 0.15 eV. Its barrier is r²SCAN's highest saddle over the start, with no zero-point energy or correction for images. Where it has several, those within 0.1 eV of that one were tested too, and some lower ones, as where its prefactor is large. Its rate adds the waiting time over any of them that lengthens the wait by a quarter or more in some method. An untested one may still be the slowest. A rate is along that one way, and counts no time in any minimum but the start. A hop's end may fall further. A single hop may be undone, so these aren't the activation energies of diffusion. Climbing-image nudged elastic bands (NEBs) ran towards the likeliest neighbouring minima. A saddle was sought at each hump, and any that converged was relaxed down both sides, until saddles, or NEBs with no hump, joined the two ends, or a few rounds had run. The lowest hops found are given, with each sort of end in turn. Rates are from harmonic transition-state theory with quantum modes and no thermal expansion, times Skodje and Truhlar's tunnelling factor for a parabolic barrier. A prefactor is one saddle's rate divided by exp(−barrier/kT), so it includes the zero-point energy, which the barrier leaves out. Every method's rate has r²SCAN's prefactor, in which any other mode within 15 cm⁻¹ of zero counts as 15. The modes are the whole cell's, at the lower cutoff. Structures and charges are r²SCAN's. In, Ga and Zn count as bonded to O within 2.65, 2.35 and 2.5 Å, and to H within 2.45, 2.2 and 2.25. A bond to O is broken or made if it passes that by 0.15 Å on both sides. Coordinates are in Å from the O, the vacant site, the H or the middle of two H.", "film's_making": "The film is modelled by 8 cubic, periodic and stoichiometric cells of 168 atoms, with no surface and no hydrogen of their own. A learned potential cooled each from a melt, at 10 K/ps from 1,900 to 700 K, at no pressure. r²SCAN relaxed the cells to zero pressure, though a cube keeps a shear stress of about 1 GPa, and aged them: it put a vacancy (neutral, and +2) or a proton at each O, or a hydride beside each metal atom, relaxed, undid that and relaxed again, and kept any form that was over 0.04 eV lower with no O–O or metal–metal bond. A wider search can still find lower ones. A sputtered or ALD film isn't made so, and its structure may differ.", "known_errors": "At 34 sites r²SCAN's search was repeated with twice the effort and another seed. Of their 50 lowest barriers, 37 stayed within 0.05 eV. The rest moved by a median of 24%, and three several-fold, mostly as the defect began in another form. At the full cutoff and with opposite finite differences, 12 hops' r²SCAN prefactors moved by 0.08 of a decade (root mean square; 20%), but the harmonic approximation itself wasn't tested. Converged again in cells eight times as large, in r²SCAN at the lower cutoff, 61 barriers moved by 0.10 eV (root mean square; 12% of their mean), and most where the defect rearranges the film widely. Nine more had saddles whose filled level lay over r²SCAN's conduction edge or within 0.3 eV of it, and at least four of those ionised. Even with their electrons kept at the defect, the nine fell by 25% on average (17% in HSE06 at those structures), and two by over 75%. At the same structures, 31 r²SCAN barriers differed in VASP by 0.05 eV (root mean square; 6%). Against the RPA at the same structures, 36 barriers of defects with H were on average 12% lower in r²SCAN, and 7 to 8% in HSE06 and DD-PBE0, while HISS's scattered by 12%. For 24 of bare vacancies, the root mean square difference was 5% in HSE06 and DD-PBE0, 10% in r²SCAN and 14% in HISS. ", "lab_check": "We found no measurement of single hops in a film, or of H⁻'s, so only H⁺'s long-range diffusion was tested. For H⁺ in crystalline In₂O₃, HSE06's diffusivity at 450 °C was 6 times the measured one, within our bar of 30 times, but its activation energy was 44% (0.21 eV) too high, which misses our bar of 25%. In amorphous InGaZnO₄, HSE06's diffusivity (a geometric mean of eight cells) was off from four measured ones by a factor of 12 (from the logarithms' root mean square), within the bar of 30, being about 12 times too low at 100 °C and 19 times too high at 400. Its activation energy was 54% (0.44 eV) over the slope through those four, which misses the bar of 25%, and the other methods' were 46 to 68% over. The search was widened after the first comparison, in which HSE06 had a factor of 14 and 61%. The four are from one study, by way of a later paper's figure, of films rich in H whose ratio we took to be 1:1:1, and don't lie on one line: deuterium's slope up to 200 °C is 0.89 eV, and H's from 300 °C is 1.29. In crystalline ZnO, where we set no bar as measured slopes disagree, HSE06's diffusivity at 300 °C was about 85 times two measured ones, which traps may lower. Models of films' anneals and transistors' drift that were built on like calculations have missed their tests against measurements.", "cell": {"atoms": "In24 Ga24 Zn24 O96", "side_Å": 12.92, "film's_density_g/cm³": 5.84}, "site": "cell 3, site 151, an O that was chosen at random, apart from its cell's others", "charges": [{"charge": "+1", "start": {"hydrogen_is": "a hydroxyl", "hydrogen": [{"nearest_O_Å": 0.983, "next_O_Å": 1.86, "between_those_O_Å": 2.82, "nearest_O's_metals": "Ga at 1.95 Å (4 O), In at 2.31 Å (5 O), In at 2.37 Å (5 O)", "Bader_charge_e": 0.61}]}, "search": "15 relaxations at neighbouring places, 46 NEBs and 57 saddles", "hops": [{"hop": "the proton moves to another O", "saddles_on_the_way": 1, "H_moves_Å": [1.27], "film's_change": {"furthest_move": "O by 0.78 Å", "move_over_0.5_Å": "2 O", "bonds_broken": "1 Ga–O"}, "saddle": {"its_unstable_mode_moves_most": "H", "hydrogen": [{"nearest_O_Å": 1.176, "next_O_Å": 1.28, "between_those_O_Å": 2.36, "nearest_O's_metals": "Ga at 1.92 Å (4 O), In at 2.13 Å (5 O), In at 2.16 Å (5 O)", "Bader_charge_e": 0.61}], "atoms_within_3.5_Å_of_the_moving_H_xyz": "H 0.00 0.00 0.00; O 0.04 1.13 0.31; O -0.62 -1.12 0.02; In -1.70 0.35 1.34; O 1.28 0.30 -2.00; In -0.08 1.94 -1.65; In 0.53 -2.11 1.63; Ga 1.52 1.89 1.27; Ga -1.45 -1.97 -1.44; O 2.15 -1.87 0.24; O -0.60 -0.58 2.76; Ga 2.49 -0.98 -1.42; O 2.01 0.46 2.27", "imaginary_wavenumber_cm⁻¹": 882}, "end": {"hydrogen_is": "a hydroxyl", "hydrogen": [{"nearest_O_Å": 0.984, "next_O_Å": 1.9, "between_those_O_Å": 2.59, "nearest_O's_metals": "Ga at 1.96 Å (4 O), In at 2.17 Å (5 O), In at 2.20 Å (5 O)", "Bader_charge_e": 0.61}]}, "end_over_the_start_eV": {"r²SCAN": 0.38, "HSE06": 0.41, "DD-PBE0": 0.42, "HISS": 0.44, "HSE06, relaxed": 0.41}, "barrier_eV": {"r²SCAN": 0.53, "HSE06": 0.6, "DD-PBE0": 0.63, "HISS": 0.72, "HSE06, relaxed": 0.6}, "barrier's_range_across_methods": {"eV": 0.19, "percent_of_their_mean": 30}, "zero-point_change_eV": -0.14, "rates": {"100 °C": {"prefactor_THz": 720.0, "log10_of_the_rate_per_second": {"r²SCAN": 7.7, "HSE06": 6.7, "DD-PBE0": 6.4, "HISS": 5.1, "HSE06, relaxed": 6.7}, "range_in_decades": 2.5, "H's_rate_over_D's": 2.7}, "250 °C": {"prefactor_THz": 270.0, "log10_of_the_rate_per_second": {"r²SCAN": 9.3, "HSE06": 8.6, "DD-PBE0": 8.4, "HISS": 7.5, "HSE06, relaxed": 8.6}, "range_in_decades": 1.8, "H's_rate_over_D's": 2.2}, "400 °C": {"prefactor_THz": 160.0, "log10_of_the_rate_per_second": {"r²SCAN": 10.2, "HSE06": 9.7, "DD-PBE0": 9.5, "HISS": 8.8, "HSE06, relaxed": 9.7}, "range_in_decades": 1.4, "H's_rate_over_D's": 2.0}}}, {"hop": "the proton moves to another O", "saddles_on_the_way": 2, "at_the_highest": "H turns on its O", "H_moves_Å": [3.2], "film's_change": {"furthest_move": "O by 0.76 Å", "move_over_0.5_Å": "1 O and 1 In", "bonds_broken": "1 Ga–O"}, "saddle": {"its_unstable_mode_moves_most": "H", "hydrogen": [{"nearest_O_Å": 0.964, "next_O_Å": 2.4, "between_those_O_Å": 3.17, "nearest_O's_metals": "Ga at 1.90 Å (4 O), In at 2.20 Å (5 O)", "Bader_charge_e": 0.56}], "atoms_within_3.5_Å_of_the_moving_H_xyz": "H 0.00 0.00 0.00; O -0.49 0.78 -0.28; Ga -1.33 0.00 -1.78; In 1.21 -0.27 1.99; O -0.25 -1.72 1.66; O 2.41 0.10 0.28; O -0.25 -1.35 -2.26; In -1.12 2.27 1.22; O -0.12 1.29 2.73; O -2.93 -0.49 -0.86; Ga 2.81 1.05 -1.33; O 1.64 2.32 -1.95", "imaginary_wavenumber_cm⁻¹": 535}, "end": {"hydrogen_is": "a hydroxyl", "hydrogen": [{"nearest_O_Å": 0.975, "next_O_Å": 2.14, "between_those_O_Å": 2.8, "nearest_O's_metals": "Ga at 1.94 Å (4 O), In at 2.37 Å (6 O), In at 2.57 Å (6 O)", "Bader_charge_e": 0.59}]}, "end_over_the_start_eV": {"r²SCAN": 0.19, "HSE06": 0.2, "DD-PBE0": 0.21, "HISS": 0.21, "HSE06, relaxed": 0.2}, "barrier_eV": {"r²SCAN": 0.82, "HSE06": 0.83, "DD-PBE0": 0.84, "HISS": 0.87, "HSE06, relaxed": 0.83}, "barrier's_range_across_methods": {"eV": 0.05, "percent_of_their_mean": 6}, "zero-point_change_eV": -0.05, "rates": {"100 °C": {"prefactor_THz": 260.0, "log10_of_the_rate_per_second": {"r²SCAN": 3.4, "HSE06": 3.2, "DD-PBE0": 3.1, "HISS": 2.7, "HSE06, relaxed": 3.3}, "range_in_decades": 0.6, "H's_rate_over_D's": 1.5}, "250 °C": {"prefactor_THz": 220.0, "log10_of_the_rate_per_second": {"r²SCAN": 6.5, "HSE06": 6.3, "DD-PBE0": 6.3, "HISS": 6.0, "HSE06, relaxed": 6.4}, "range_in_decades": 0.5, "H's_rate_over_D's": 1.4}, "400 °C": {"prefactor_THz": 210.0, "log10_of_the_rate_per_second": {"r²SCAN": 8.2, "HSE06": 8.1, "DD-PBE0": 8.1, "HISS": 7.8, "HSE06, relaxed": 8.1}, "range_in_decades": 0.4, "H's_rate_over_D's": 1.4}}}, {"hop": "the proton moves to another O", "saddles_on_the_way": 4, "at_the_highest": "H turns on its O", "H_moves_Å": [2.41], "film's_change": {"furthest_move": "Zn by 0.52 Å", "move_over_0.5_Å": "1 Zn", "bonds_broken": "1 Ga–O and 1 Zn–O", "bonds_made": "1 Zn–O"}, "saddle": {"its_unstable_mode_moves_most": "H", "hydrogen": [{"nearest_O_Å": 0.985, "next_O_Å": 1.91, "between_those_O_Å": 2.67, "nearest_O's_metals": "Ga at 1.95 Å (4 O), Ga at 2.01 Å (4 O), In at 2.50 Å (5 O)", "Bader_charge_e": 0.61}], "atoms_within_3.5_Å_of_the_moving_H_xyz": "H 0.00 0.00 0.00; O 0.89 0.13 0.41; O -1.72 0.67 0.48; Ga 1.50 1.13 -1.22; In -0.80 -0.18 2.22; Ga 2.02 -1.45 0.44; O -1.60 -1.38 -1.75; Ga -2.58 -0.03 -1.02; O 0.17 2.31 -1.64; O 1.47 -0.24 -2.42; O 1.49 -2.61 -0.80; O -1.99 -1.87 2.12; O 1.67 -2.12 2.16; Zn -0.25 -3.20 -1.29", "imaginary_wavenumber_cm⁻¹": 130}, "end": {"hydrogen_is": "a hydroxyl", "hydrogen": [{"nearest_O_Å": 0.973, "next_O_Å": 2.46, "between_those_O_Å": 3.41, "nearest_O's_metals": "Ga at 1.87 Å (4 O), In at 2.35 Å (6 O)", "Bader_charge_e": 0.57}]}, "end_over_the_start_eV": {"r²SCAN": 0.07, "HSE06": 0.05, "DD-PBE0": 0.05, "HISS": 0.02, "HSE06, relaxed": 0.01}, "barrier_eV": {"r²SCAN": 0.99, "HSE06": 1.01, "DD-PBE0": 1.02, "HISS": 1.06, "HSE06, relaxed": 1.01}, "barrier's_range_across_methods": {"eV": 0.07, "percent_of_their_mean": 7}, "zero-point_change_eV": -0.04, "other_saddles_that_slow_it": [{"over_r²SCAN's_highest_eV": {"r²SCAN": -0.04, "HSE06": -0.01, "DD-PBE0": -0.01, "HISS": 0.02}, "imaginary_wavenumber_cm⁻¹": 66, "zero-point_change_eV": -0.03, "prefactor_THz": {"100 °C": 28.0, "250 °C": 26.0, "400 °C": 26.0}}, {"over_r²SCAN's_highest_eV": {"r²SCAN": -0.09, "HSE06": -0.04, "DD-PBE0": -0.01, "HISS": 0.1}, "imaginary_wavenumber_cm⁻¹": 348, "zero-point_change_eV": -0.13, "prefactor_THz": {"100 °C": 580.0, "250 °C": 230.0, "400 °C": 140.0}}], "rates": {"100 °C": {"prefactor_THz": 75.0, "log10_of_the_rate_per_second": {"r²SCAN": 0.3, "HSE06": -0.2, "DD-PBE0": -0.3, "HISS": -1.4, "HSE06, relaxed": -0.2}, "range_in_decades": 1.7, "H's_rate_over_D's": 1.1}, "250 °C": {"prefactor_THz": 69.0, "log10_of_the_rate_per_second": {"r²SCAN": 4.0, "HSE06": 3.6, "DD-PBE0": 3.5, "HISS": 2.7, "HSE06, relaxed": 3.6}, "range_in_decades": 1.3, "H's_rate_over_D's": 1.1}, "400 °C": {"prefactor_THz": 67.0, "log10_of_the_rate_per_second": {"r²SCAN": 6.1, "HSE06": 5.8, "DD-PBE0": 5.7, "HISS": 5.0, "HSE06, relaxed": 5.8}, "range_in_decades": 1.1, "H's_rate_over_D's": 1.1}}, "notes": ["Its rates, and H's over D's (in r²SCAN), count the other saddles given too, while the barrier and the prefactor beside them are those of r²SCAN's highest alone. A height over it is from single points at both saddles, as the search left them, with spin tested only at a narrow gap. Relaxed HSE06 takes HSE06's."]}]}, {"charge": "−1", "start": {"hydrogen_is": "H on metal", "hydrogen": [{"nearest_O_Å": 2.586, "its_metals": "Zn at 1.71 Å (3 O), In at 1.89 Å (4 O)", "Bader_charge_e": -0.46}]}, "search": "22 relaxations at neighbouring places, 17 NEBs and 23 saddles", "ionising": "It can give electrons to the conduction band, as it becomes a hydroxyl. In r²SCAN the lowest such way found has its top 1.66 eV over the start. That is only an upper bound, and has no rate, since the band lies well over its true edge at this k-point.", "hops": [{"hop": "H moves among the metals", "saddles_on_the_way": 3, "H_moves_Å": [3.24], "film's_change": {"furthest_move": "O by 1.51 Å", "move_over_0.5_Å": "4 O, 2 Zn and 1 In", "bonds_broken": "3 In–O and 1 Zn–O", "bonds_made": "4 In–O and 2 Zn–O"}, "saddle": {"its_unstable_mode_moves_most": "H", "hydrogen": [{"nearest_O_Å": 2.452, "its_metals": "Zn at 1.65 Å (4 O)", "Bader_charge_e": -0.45}], "atoms_within_3.5_Å_of_the_moving_H_xyz": "H 0.00 0.00 0.00; Zn 1.39 -0.59 0.68; Zn -1.04 -2.08 -0.33; O 1.18 1.71 1.30; O 0.62 -2.41 0.38; Zn -0.38 2.54 0.43; O -2.46 -0.87 -0.76; O 2.86 -0.35 -0.66; In 1.90 0.65 -2.17; O -2.03 2.21 -0.52; Zn 0.06 1.23 2.83; In -2.19 0.77 -2.09; O -0.07 0.51 -3.10; O 0.81 2.49 -1.74", "imaginary_wavenumber_cm⁻¹": 141}, "end": {"hydrogen_is": "H on metal", "hydrogen": [{"nearest_O_Å": 2.564, "its_metals": "Zn at 1.67 Å (4 O), Zn at 1.76 Å (4 O)", "Bader_charge_e": -0.45}]}, "end_over_the_start_eV": {"r²SCAN": -0.2, "HSE06": -0.13, "DD-PBE0": -0.11, "HISS": -0.04, "HSE06, relaxed": -0.11}, "barrier_eV": {"r²SCAN": 0.36, "HSE06": 0.47, "DD-PBE0": 0.49, "HISS": 0.6, "HSE06, relaxed": 0.48}, "barrier's_range_across_methods": {"eV": 0.24, "percent_of_their_mean": 49}, "zero-point_change_eV": -0.03, "other_saddles_that_slow_it": [{"over_r²SCAN's_highest_eV": {"r²SCAN": -0.04, "HSE06": -0.09, "DD-PBE0": -0.09, "HISS": -0.11}, "imaginary_wavenumber_cm⁻¹": 86, "zero-point_change_eV": -0.03, "prefactor_THz": {"100 °C": 10.0, "250 °C": 8.8, "400 °C": 8.3}}], "rates": {"100 °C": {"prefactor_THz": 12.0, "log10_of_the_rate_per_second": {"r²SCAN": 8.1, "HSE06": 6.7, "DD-PBE0": 6.5, "HISS": 5.0, "HSE06, relaxed": 6.6}, "range_in_decades": 3.1, "H's_rate_over_D's": 1.2}, "250 °C": {"prefactor_THz": 11.0, "log10_of_the_rate_per_second": {"r²SCAN": 9.4, "HSE06": 8.5, "DD-PBE0": 8.3, "HISS": 7.2, "HSE06, relaxed": 8.3}, "range_in_decades": 2.1, "H's_rate_over_D's": 1.2}, "400 °C": {"prefactor_THz": 10.0, "log10_of_the_rate_per_second": {"r²SCAN": 10.1, "HSE06": 9.4, "DD-PBE0": 9.3, "HISS": 8.5, "HSE06, relaxed": 9.3}, "range_in_decades": 1.6, "H's_rate_over_D's": 1.1}}, "notes": ["Its rates, and H's over D's (in r²SCAN), count the other saddle given too, while the barrier and the prefactor beside them are those of r²SCAN's highest alone. A height over it is from single points at both saddles, as the search left them, with spin tested only at a narrow gap. Relaxed HSE06 takes HSE06's."]}, {"hop": "H moves among the metals", "saddles_on_the_way": 2, "H_moves_Å": [2.32], "film's_change": {"furthest_move": "O by 1.89 Å", "move_over_0.5_Å": "6 O, 2 Zn and 2 In", "bonds_broken": "3 In–O, 2 Ga–O and 2 Zn–O", "bonds_made": "4 In–O and 4 Zn–O"}, "saddle": {"its_unstable_mode_moves_most": "H", "hydrogen": [{"nearest_O_Å": 2.458, "its_metals": "Zn at 1.61 Å (3 O), Ga at 2.12 Å (4 O)", "Bader_charge_e": -0.41}], "atoms_within_3.5_Å_of_the_moving_H_xyz": "H 0.00 0.00 0.00; Zn -1.45 0.05 0.70; Ga 0.64 -1.50 1.35; O -0.39 -0.19 2.42; O 1.96 -1.62 -0.04; O -0.49 -0.33 -2.63; O -2.16 -1.59 -0.47; O 2.05 1.57 0.96; In 1.14 2.52 -0.64; O 1.99 0.98 -1.82; Zn 0.79 1.35 2.48; Ga -1.22 -1.83 -2.02; O -0.83 2.43 -1.57; In 3.16 0.07 -0.25; O -3.00 1.11 0.88; O -0.02 -3.23 0.94; Ga -1.35 1.28 -2.95", "imaginary_wavenumber_cm⁻¹": 199}, "end": {"hydrogen_is": "H on metal", "hydrogen": [{"nearest_O_Å": 2.708, "its_metals": "Ga at 1.61 Å (3 O), Zn at 1.69 Å (3 O)", "Bader_charge_e": -0.42}]}, "end_over_the_start_eV": {"r²SCAN": 0.12, "HSE06": 0.21, "DD-PBE0": 0.21, "HISS": 0.23, "HSE06, relaxed": 0.22}, "barrier_eV": {"r²SCAN": 0.86, "HSE06": 0.99, "DD-PBE0": 1.03, "HISS": 1.21, "HSE06, relaxed": 1.01}, "barrier's_range_across_methods": {"eV": 0.35, "percent_of_their_mean": 34}, "zero-point_change_eV": -0.06, "rates": {"100 °C": {"prefactor_THz": 94.0, "log10_of_the_rate_per_second": {"r²SCAN": 2.4, "HSE06": 0.6, "DD-PBE0": 0.0, "HISS": -2.3, "HSE06, relaxed": 0.4}, "range_in_decades": 4.7, "H's_rate_over_D's": 1.1}, "250 °C": {"prefactor_THz": 75.0, "log10_of_the_rate_per_second": {"r²SCAN": 5.6, "HSE06": 4.3, "DD-PBE0": 3.9, "HISS": 2.3, "HSE06, relaxed": 4.2}, "range_in_decades": 3.3, "H's_rate_over_D's": 1.1}, "400 °C": {"prefactor_THz": 69.0, "log10_of_the_rate_per_second": {"r²SCAN": 7.4, "HSE06": 6.4, "DD-PBE0": 6.1, "HISS": 4.8, "HSE06, relaxed": 6.3}, "range_in_decades": 2.6, "H's_rate_over_D's": 1.1}}}]}], "note_on_the_runs": "A run of rough relaxations has up to four, with the time of all and the steps of the longest.", "run_times": ["rough r²SCAN relaxations of a search, in our DFT code (169 atoms): 462 s on 4 vCPUs (AMD EPYC).", "rough r²SCAN relaxations of a search, in our DFT code, 9 runs (169 atoms): 153 to 461 s each on 8 vCPUs (AMD EPYC).", "rough r²SCAN bands, with their saddles and descents, in our DFT code, 63 runs (169 atoms): 174 to 2,449 s each on 8 vCPUs (AMD EPYC).", "r²SCAN saddle search and single point, in our DFT code, 6 runs (169 atoms): 284 to 491 s each on 8 vCPUs (AMD EPYC).", "single points in HSE06, DD-PBE0, HISS, with the search for lower states, in our DFT code, 10 runs (169 atoms): 39 to 57 s each on one H200.", "HSE06 saddle search and single point, in our DFT code, 5 runs (169 atoms): 27 to 39 s each on one H200.", "r²SCAN relaxation and single point, in our DFT code, 5 runs (169 atoms): 191 to 272 s each on 8 vCPUs (AMD EPYC).", "HSE06 relaxation and single point, in our DFT code, 5 runs (169 atoms): 19 to 34 s each on one H200.", "the whole cell's rough r²SCAN force constants, by finite differences, in our DFT code, 7 runs (169 atoms): 169 to 193 s each on one H200.", "the whole cell's rough r²SCAN force constants, by finite differences, in our DFT code, 4 runs (169 atoms): 190 to 248 s each on one H100.", "single points in r²SCAN, HSE06, DD-PBE0, HISS, with the search for lower states, in our DFT code, 6 runs (169 atoms): 42 to 61 s each on one H100."]}